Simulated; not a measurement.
{"property": "formation energy and charge levels of a defect in a 2D semiconductor or insulator", "host": "monolayer WS₂ (2H)", "formula": "WS2", "defect": "the atoms of N₂ on a site of S", "symbol": "N₂_S", "series": ["Groups on a site of S, in monolayer WS₂, with what is put in changing", "Monolayers with N₂ on the site of an anion, with the host changing"], "method": "Plane-wave PAW DFT in our DFT code, on a free-standing monolayer that repeats only in its plane, with no symmetry and no vibrations. r²SCAN+rVV10 made 108 rough relaxations in a cell of 48 sites at one k-point, from different sites, remade bonds, random moves and net spins, and from the lowest neutral shapes among 120 relaxations in the learned potential PET-MAD and in another. r²SCAN+rVV10 relaxed the lowest few at each charge in the main cell of 108 sites at Γ, and HSE06, which has no dispersion here, relaxed the lowest few of those, and each charge's shape at the next. r²SCAN+rVV10 also tried HSE06's lowest. rev-vdW-DF2 relaxed only r²SCAN+rVV10's lowest, or failing that HSE06's. Each of these three functionals has its own lattice, which is held. Forces were brought under 0.025 eV/Å. The charges from −2 to +2 were tried. The screened hybrid is a single point on HSE06's structure. It is r²SCAN with a share of exact exchange that follows the sheet's calculated screening, from 7% at short range to 100% at long range. Spin–orbit coupling is only in the values that name it, which are single points with any moment along the normal. Each listed charge's lowest state in the main cell was tested by our DFT code's search for lower electronic states. A charged cell is corrected to a lone defect by our own form of the dielectric-slab correction (after Komsa and others, Phys. Rev. X 4, 031044), with r²SCAN+rVV10's static polarisabilities and the far atoms' potentials.", "lab_check_and_known_error": "This kind missed its lab check for levels, sites and ionisation energies, and passed it for the type of doping. The levels were measured by tunnelling in Mo and W dichalcogenides on substrates, while these sheets are free, and are themselves uncertain by 0.1 to 0.35 eV. With spin–orbit shifts added, HSE06's one-electron levels missed 21 measured depths by 0.30 eV on average (14% of the gap, against a mark of 10%), mostly by being shallower, and ordered 87% of clearly different pairs rightly. Its charge transition levels missed 12 by 0.29 eV (15%), the screened hybrid's by 0.27 (14%), and both ordered only 55% rightly. HSE06 had the measured type of doping in 24 of 26 cases, and the site, shape or spin in 10 of 14, some of them measured on thicker crystals, and two hosts' ionisation energies missed by 3% on average. Before doubtful measurements were set aside those were 25 of 29, 10 of 15 and, for three hosts, 6%. No formation energy was checked against a measurement. In r²SCAN+rVV10, and mostly in Mo and W dichalcogenides, a cell about twice as large moved formation energies and levels by 0.02 eV on average (under 1% of the mean energy or gap), though a shallow carrier's can move by 0.2. In that functional VASP repeated 49 formation energies to 0.02 eV on average (0.7% of their mean size), and 99 levels to under 0.01 eV (0.3% of the gap). In 59 cases from across this kind, a search with three times the starts found an HSE06 state that was over 0.1 eV lower (4% of a typical gap) at 10 of 195 charges, by up to 0.85 eV, though at none in a Mo or W dichalcogenide.", "definitions": "A defect counts as named while its guests stay near their sites and no other atom leaves its own by most of a bond. Other defects of the same atoms, such as swaps, weren't searched in full. Charge transition levels are thermodynamic, between the lowest shapes and spins found at each charge, and include the weakly screened energy of charging a sheet in vacuum. Of the band gaps, only the screened hybrid's and G₀W₀'s have that energy too, so a level just beyond another method's edge (a negative depth) can be inside a free sheet's gap. The screened hybrid's depths can be a few tenths of an eV too large, as its gap is mostly wider than G₀W₀'s and lacks spin–orbit coupling. A substrate or a dielectric would narrow the gap, and make donors and acceptors shallower. A carrier spreads over the cell if its mean weight on the outer half of the atoms is over 60% of that on all. A charge that is only such a carrier isn't counted, and a method that doesn't hold a charge has no value for its levels. A defect that is positive at mid-gap acts as a donor, and one that is negative as an acceptor, while a neutral one may still be a deep trap. There two charges are given where a level lies within 0.1 eV, and a neutral defect's spread carrier counts as given up. The screening length is 2π times the in-plane polarisability. One-electron levels are Kohn–Sham eigenvalues above that method's valence band, aligned by the far atoms with no charge correction. They're among the ten bands on either side of the last filled one, less those that spread over the cell. Without spin or spin–orbit coupling each holds two electrons. HSE06's solid reservoirs have r²SCAN+rVV10's cells, which are scaled to its own minimum unless they hold layers, chains or molecules. In a limit that is rich in one of the host's elements, the monolayer sets the other's, and no further compound is considered. A method in which the monolayer is unstable against its elements has no such limits. Heights count from the bent sheet, and nearest atoms are in Å from the defect's middle, with z along the normal. Moments are Hirshfeld's. A small v is a vacancy.", "notes": ["In HSE06 and r²SCAN+rVV10 neutral N₂_S is metastable, since the same atoms are lower as another defect, which is described at the end. No barrier between them was calculated, and no other neutral value is of that form.", "N₂_S(-1) is counted, in r²SCAN+rVV10 and the runs that start from it, with another shape. There: One N lies 0.28 Å inwards from a site of S, with 1 N at 1.21 Å and 3 W at 2.21 (×2) and 2.30 Å. One N lies 0.93 Å outwards and 0.05 Å sideways from a site of S, with 1 N at 1.21 Å.", "In HSE06 the level to the charge +2 lies well inside the valence band, and isn't listed.", "In HSE06 the level to the charge -2 lies well inside the conduction band, and isn't listed.", "In HSE06 the charge -1 is stable over less than 0.15 eV, which is within the method's error."], "host_values": {"lattice_constants_Å": {"HSE06": [3.159], "r²SCAN+rVV10": [3.17], "rev-vdW-DF2": [3.173]}, "bonds_in_HSE06_Å": {"W–S": [2.4]}, "band_gap_eV": {"HSE06": 2.36, "screened hybrid": 2.93, "r²SCAN+rVV10": 1.97, "rev-vdW-DF2": 1.86, "r²SCAN+rVV10 with spin–orbit coupling": 1.71, "G₀W₀ from r²SCAN, on HSE06's structure": 2.7}, "valence_band_from_the_vacuum_eV": {"HSE06": -6.11, "screened hybrid": -6.43, "r²SCAN+rVV10": -5.95, "rev-vdW-DF2": -5.93, "r²SCAN+rVV10 with spin–orbit coupling": -5.72}, "static_screening_length_in_r²SCAN+rVV10_Å": 37.7, "formation_energy_eV_per_formula_unit": {"HSE06": -2.74, "r²SCAN+rVV10": -2.55, "rev-vdW-DF2": -2.49}}, "formation_energy_when_neutral_eV": {"caution": "Some of these results are doubtful; see the notes after them.", "from N₂ gas and α-S": {"HSE06": 3.87, "r²SCAN+rVV10": 3.34, "rev-vdW-DF2": 3.41}, "on the two limits": "They are lower bounds, since a guest's own compounds with the host's elements may form first, which can raise them by several eV.", "W-rich, with N from N₂ gas": {"HSE06": 2.5, "r²SCAN+rVV10": 2.06, "rev-vdW-DF2": 2.17}, "S-rich, with N from N₂ gas": {"HSE06": 3.87, "r²SCAN+rVV10": 3.34, "rev-vdW-DF2": 3.41}, "notes_on_the_results": {"caution": ["At the charge 0 the same atoms were 0.8 eV lower as another defect, in HSE06, which isn't counted."]}}, "charge_with_the_Fermi_level_at_mid_gap": {"HSE06": "0", "screened hybrid": "0", "r²SCAN+rVV10": "0", "rev-vdW-DF2": "0"}, "charges_stable_within_the_gap": {"HSE06": [1, 0, -1], "screened hybrid": [1, 0, -1]}, "charge_transition_levels": [{"transition": "(+1/0)", "caution": "Some of these results are doubtful; see the notes after them.", "from_the_vacuum_eV": {"HSE06": -5.94, "screened hybrid": -6.01, "r²SCAN+rVV10": -5.96, "rev-vdW-DF2": -5.89, "r²SCAN+rVV10 with spin–orbit coupling": -5.96}, "above_the_valence_band_eV": {"HSE06": 0.17, "screened hybrid": 0.42, "r²SCAN+rVV10": -0.01, "rev-vdW-DF2": 0.04, "r²SCAN+rVV10 with spin–orbit coupling": -0.24}, "below_the_conduction_band_eV": {"HSE06": 2.19, "screened hybrid": 2.51, "r²SCAN+rVV10": 1.98, "rev-vdW-DF2": 1.82, "r²SCAN+rVV10 with spin–orbit coupling": 1.95}, "notes_on_the_results": {"caution": ["At the charge 0 the same atoms were 0.8 eV lower as another defect, in HSE06, which isn't counted."]}}, {"transition": "(0/-1)", "caution": "Some of these results are doubtful; see the notes after them.", "from_the_vacuum_eV": {"HSE06": -3.82, "screened hybrid": -3.72, "r²SCAN+rVV10": -3.85, "rev-vdW-DF2": -4.12, "r²SCAN+rVV10 with spin–orbit coupling": -3.87}, "above_the_valence_band_eV": {"HSE06": 2.29, "screened hybrid": 2.71, "r²SCAN+rVV10": 2.1, "rev-vdW-DF2": 1.81, "r²SCAN+rVV10 with spin–orbit coupling": 1.85}, "below_the_conduction_band_eV": {"HSE06": 0.07, "screened hybrid": 0.21, "r²SCAN+rVV10": -0.13, "rev-vdW-DF2": 0.05, "r²SCAN+rVV10 with spin–orbit coupling": -0.14}, "notes_on_the_results": {"caution": ["At the charge -1, r²SCAN+rVV10 has another shape or spin than HSE06, and rev-vdW-DF2 starts from that. At the charge 0 the same atoms were 0.8 eV lower as another defect, in HSE06, which isn't counted. At the charge -1 the same atoms were 0.7 eV lower as another defect, in r²SCAN+rVV10's rough search, which isn't counted."]}}], "agreement_of_the_methods": "HSE06, r²SCAN+rVV10 and rev-vdW-DF2 agree on the sign of the formation energy from the elements, and span 0.53 eV, or 14% of the largest. HSE06, screened hybrid, r²SCAN+rVV10 and rev-vdW-DF2 agree on its charge at mid-gap. From the vacuum, the 4 functionals' (+1/0) levels span 0.12 eV, or 5% of HSE06's gap. From the vacuum, the 4 functionals' (0/-1) levels span 0.40 eV, or 17% of HSE06's gap.", "states": [{"charge": 1, "method": "HSE06", "net_spin_μB": 1, "structure": "One N lies 0.38 Å inwards and 0.12 Å sideways from a site of S, with 1 N at 1.21 Å and 3 W at 2.14 (×2) and 2.22 Å. One N lies 0.59 Å outwards and 0.60 Å sideways from a site of S, with 1 N at 1.21 Å and 1 W at 2.41 Å.", "largest_moments_μB": ["N 0.59", "W 0.12", "W 0.12", "N 0.10"], "Bader_charges_e": ["N -0.74", "N -0.07"], "one_electron_levels_in_the_gap_eV": {"HSE06": ["1.70: up, empty, 37% on W, 33% on N, 30% on S", "1.58: down, empty, 46% on N, 36% on W, 19% on S", "1.88: down, empty, 42% on W, 30% on S, 28% on N", "2.28: down, empty, 73% on W, 23% on S"], "r²SCAN+rVV10 with spin–orbit coupling": ["0.83: empty", "0.98: empty", "1.16: empty", "1.59 (×2): empty"]}, "charge_correction_eV": 0.78, "nearest_atoms": ["N 0.31 -0.18 1.17", "N -0.31 0.18 2.15", "W 0.21 -1.94 -0.04", "W 1.79 0.78 -0.04", "W -1.35 0.78 0.05", "S -1.37 2.66 1.57", "S -2.99 -0.14 1.57", "S 0.19 -0.11 -1.60", "S 1.78 -2.84 1.54", "S 3.35 -0.12 1.54", "S 1.78 2.59 1.55", "S -1.35 -2.83 1.55", "W 3.36 -1.94 -0.03"], "next_states_found": [{"higher_by_eV": {"HSE06": 0.43}, "net_spin_μB": 1, "structure": "One N lies 0.10 Å inwards and 0.60 Å sideways from a site of S, with 1 N at 1.19 Å and 2 W at 2.08 and 2.32 Å. From it, that site's other neighbours are 1 W at 2.88 Å. One N lies 0.09 Å inwards and 0.60 Å sideways from a site of S, with 1 N at 1.19 Å and 2 W at 2.09 and 2.32 Å."}]}, {"charge": 0, "method": "HSE06", "net_spin_μB": 2, "structure": "One N lies 0.39 Å inwards from a site of S, with 1 N at 1.26 Å and 3 W at 2.16 Å. One N lies 0.87 Å outwards from a site of S, with 1 N at 1.26 Å.", "largest_moments_μB": ["N 1.24", "W 0.17", "W 0.17", "W 0.17", "N 0.11"], "Bader_charges_e": ["N -0.89", "N -0.07"], "one_electron_levels_in_the_gap_eV": {"HSE06": [], "r²SCAN+rVV10 with spin–orbit coupling": ["1.51: empty", "1.66: empty"]}, "nearest_atoms": ["N 0.00 0.00 1.14", "N 0.00 0.00 2.39", "W 0.00 -1.80 -0.06", "W 1.56 0.90 -0.07", "W -1.55 0.90 -0.07", "S 0.00 0.00 -1.65", "S -1.56 2.70 1.53", "S 1.56 -2.70 1.53", "S 3.12 0.00 1.53", "S 1.56 2.70 1.53", "S -3.11 0.00 1.53", "S -1.56 -2.70 1.53"], "next_states_found": [{"higher_by_eV": {"HSE06": 0.67}, "net_spin_μB": 0, "structure": "One N lies 0.36 Å inwards and 0.10 Å sideways from a site of S, with 1 N at 1.21 Å and 3 W at 2.17 (×2) and 2.22 Å. One N lies 0.68 Å outwards and 0.52 Å sideways from a site of S, with 1 N at 1.21 Å and 1 W at 2.54 Å."}]}, {"charge": -1, "method": "HSE06", "net_spin_μB": 1, "structure": "One N lies 0.47 Å outwards and 0.56 Å sideways from a site of S, with 1 N at 1.11 Å and 1 W at 2.15 Å. From it, that site's other neighbours are 2 W at 3.05 Å. One N lies 1.52 Å outwards and 0.18 Å sideways from a site of S, with 1 N at 1.11 Å.", "largest_moments_μB": ["W 0.34", "W 0.34", "N 0.08"], "Bader_charges_e": ["N -0.33", "N +0.06"], "one_electron_levels_in_the_gap_eV": {"HSE06": ["0.57: up, filled, 62% on W, 31% on S, 7% on N", "1.14: up, filled, 59% on W, 29% on S, 12% on N", "0.97: down, filled, 61% on W, 31% on S, 9% on N", "2.08: down, empty, 56% on W, 30% on S, 14% on N"], "r²SCAN+rVV10 with spin–orbit coupling": ["0.63: filled", "1.02: filled", "1.36: filled"]}, "charge_correction_eV": 0.79, "nearest_atoms": ["N 0.00 -0.19 2.03", "N 0.00 0.19 3.06", "W 0.00 -1.30 0.18", "W -1.57 1.28 -0.13", "W 1.57 1.28 -0.13", "S 1.63 -2.37 1.61", "S -1.63 -2.37 1.61", "S -1.54 3.04 1.49", "S 1.54 3.04 1.49", "S 3.11 0.41 1.52", "S -3.11 0.41 1.52", "S 0.00 0.33 -1.60"], "next_states_found": [{"higher_by_eV": {"HSE06": 0.15}, "net_spin_μB": 1, "structure": "One N lies 0.25 Å inwards and 0.11 Å sideways from a site of S, with 1 N at 1.20 Å and 3 W at 2.18 (×2) and 2.40 Å. One N lies 0.95 Å outwards and 0.09 Å sideways from a site of S, with 1 N at 1.20 Å."}]}], "lowest_neutral_shapes_of_the_search": [{"method": "r²SCAN+rVV10, roughly, in the small cell", "above_the_lowest_eV": 0.0, "net_spin_μB": 2, "structure": "One N lies 0.37 Å inwards from a site of S, with 1 N at 1.25 Å and 3 W at 2.17 Å. One N lies 0.88 Å outwards from a site of S, with 1 N at 1.25 Å."}, {"method": "r²SCAN+rVV10, roughly, in the small cell", "above_the_lowest_eV": 0.55, "net_spin_μB": 0, "structure": "One N lies 0.40 Å outwards and 0.63 Å sideways from a site of S, with 1 N at 1.11 Å and 1 W at 2.14 Å. From it, that site's other neighbours are 2 W at 3.00 and 3.02 Å. One N lies 1.45 Å outwards and 0.25 Å sideways from a site of S, with 1 N at 1.11 Å."}, {"method": "r²SCAN+rVV10, roughly, in the small cell", "above_the_lowest_eV": 0.6, "net_spin_μB": 0, "structure": "One N lies 0.35 Å inwards and 0.10 Å sideways from a site of S, with 1 N at 1.21 Å and 3 W at 2.19 (×2) and 2.22 Å. One N lies 0.68 Å outwards and 0.53 Å sideways from a site of S, with 1 N at 1.21 Å and 1 W at 2.53 Å."}, {"method": "r²SCAN+rVV10, roughly, in the small cell", "above_the_lowest_eV": 0.78, "net_spin_μB": 0, "structure": "One N lies 0.12 Å inwards and 0.63 Å sideways from a site of S, with 1 N at 1.26 Å and 2 W at 2.07 and 2.27 Å. From it, that site's other neighbours are 1 W at 2.91 Å. One N lies 0.11 Å inwards and 0.64 Å sideways from a site of S, with 1 N at 1.26 Å and 2 W at 2.07 and 2.28 Å."}], "the_same_neutral_atoms_as_another_defect": {"lower_by_eV": {"HSE06": 0.83, "r²SCAN+rVV10": 0.39}, "method": "HSE06", "net_spin_μB": 0, "structure": "One N lies 3.09 Å beyond the sheet's outer plane of atoms, in line with a site of S along the normal, with 1 N at 1.09 Å. One N lies 3.83 Å beyond the sheet's outer plane of atoms, leaning from its nearest atom, with 1 N at 1.09 Å. A site of S is empty, and around it W–W is 3.02 Å, against 3.16 Å in the perfect sheet. No covalent bond's length joins the N₂ to the sheet."}, "run_times": ["r²SCAN+rVV10 single point in our DFT code (48 atoms): 13 s on 4 vCPUs (AMD EPYC).", "r²SCAN+rVV10 rough relaxations of the search, up to eight in turn, in our DFT code, 21 runs (49 atoms): 31 to 1,932 s each on 4 vCPUs (AMD EPYC, Intel Xeon).", "relaxations with a learned potential, and not DFT (49 atoms): 6 s on one shared H100.", "relaxations with the learned potential PET-MAD, and not DFT (49 atoms): 177 s on 16 vCPUs (AMD EPYC).", "r²SCAN+rVV10 single point in our DFT code, 7 runs (108 to 109 atoms): 25 to 99 s each on 16 vCPUs (AMD EPYC, Intel Xeon).", "r²SCAN+rVV10 relaxation in our DFT code, 11 runs (109 atoms): 51 to 359 s each on 16 vCPUs (AMD EPYC, Intel Xeon).", "HSE06 single point in our DFT code (108 atoms): 15 s on one H200.", "HSE06 relaxation in our DFT code, 6 runs (109 atoms): 288 to 838 s each on 16 vCPUs (AMD EPYC, AMD EPYC 9R45, Intel Xeon, Intel Xeon 6975P-C).", "HSE06 relaxation in our DFT code, 7 runs (109 atoms): 14 to 28 s each on one H100.", "r²SCAN+rVV10 search for a lower electronic state in our DFT code, 8 runs (109 atoms): 191 to 1,128 s each on 16 vCPUs (AMD EPYC, Intel Xeon, Intel Xeon 6975P-C, Intel Xeon Platinum 8488C).", "HSE06 search for a lower electronic state in our DFT code (109 atoms): 905 s on 32 vCPUs (AMD EPYC).", "HSE06 relaxation in our DFT code, 2 runs (109 atoms): 11 to 20 s each on one H200.", "HSE06 search for a lower electronic state in our DFT code (109 atoms): 42 s on one H200.", "screened hybrid single point in our DFT code (108 atoms): 26 s on one H100.", "screened hybrid single point with a search for a lower electronic state in our DFT code (109 atoms): 34 s on one H200.", "rev-vdW-DF2 single point in our DFT code (108 atoms): 22 s on 16 vCPUs (AMD EPYC).", "rev-vdW-DF2 relaxation with a search for a lower electronic state in our DFT code, 5 runs (109 atoms): 68 to 499 s each on 16 vCPUs (AMD EPYC, Intel Xeon, Intel Xeon 6975P-C).", "r²SCAN+rVV10 spin–orbit single point in our DFT code (108 atoms): 12 s on one H200.", "r²SCAN+rVV10 spin–orbit single point with a search for a lower electronic state in our DFT code (109 atoms): 15 s on one H200.", "HSE06 search for a lower electronic state in our DFT code, 4 runs (109 atoms): 32 to 51 s each on one H100.", "screened hybrid single point with a search for a lower electronic state in our DFT code, 4 runs (109 atoms): 44 to 131 s each on one H100.", "r²SCAN+rVV10 spin–orbit single point with a search for a lower electronic state in our DFT code, 4 runs (109 atoms): 18 to 32 s each on one H100."]}